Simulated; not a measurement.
{"formula": "Fe10O11F9", "space_group": "P1", "property": "magnetic ground state among collinear orders", "method": {"name": "r²SCAN+U (U = 2.5 eV on Fe)", "program": "dft", "known_error": "On oxides and halides with a U in our tests, it told rightly whether a magnet has a net moment or is an antiferromagnet in 158 of 184, missed measured ordered moments by 0.3 μB on average, and gave an order to 10 of 11 that really have none. Its competing phases and elements may have used any of our builds. Put on one zero, their energies agreed within 0.13 meV per atom in nine of ten, but about one magnetic run in fifty ended in another state."}, "notes": ["The moments are spins alone, and a site's is that within a sphere whose radius is about 0.4 of its atom's shortest bond.", "A label such as Fe1 counts that element's sites, in the structure's order.", "In our tests on oxides, the gap in r²SCAN with a U missed measured ones by 0.5 eV on average, and was about as often too wide as too narrow."], "caution": "Some of these results are doubtful; see the notes after them.", "values": {"magnetic_order": "antiferromagnetic", "kind_of_order_is_decided_in_this_method": true, "net_moment_μB_per_formula_unit": 0.0, "site_moments_μB": {"Fe1": [3.84, -3.84], "Fe2": [3.84, -3.84], "Fe3": [3.86, -3.86], "Fe4": [3.86, -3.86], "Fe5": [3.88, -3.88], "Fe6": [3.9, -3.9], "Fe7": [3.84, -3.84], "Fe8": [3.86, -3.86], "Fe9": [3.84, -3.84], "Fe10": [3.51, -3.51], "O2": [0.09, -0.09], "O3": [0.06, -0.06], "O4": [0.11, -0.11], "O5": [0.08, -0.08], "O6": [0.08, -0.08], "O8": [0.06, -0.06], "O9": [0.04, -0.04], "O11": [0.04, -0.04], "F2": [0.06, -0.06], "F3": [0.06, -0.06], "F4": [0.06, -0.06], "F5": [0.06, -0.06], "F6": [0.08, -0.08], "F7": [0.05, -0.05], "F8": [0.07, -0.07], "F9": [0.05, -0.05]}, "list_of_orders": [{"order": "the ground state's order (spins opposed in all of the Fe6–Fe7 pairs at 2.88 Å, none of the Fe10–Fe9 pairs at 3.04 Å, none of the Fe2–Fe8 pairs at 3.07 Å, none of the Fe1–Fe2 pairs at 3.08 Å, all of the Fe2–Fe3 pairs at 3.36 Å, all of the Fe10–Fe6 pairs at 3.56 Å, all at 3.58 Å and all of the Fe4–Fe8 pairs at 3.77 Å)", "energy_meV_per_magnetic_atom": -172}, {"order": "spins opposed in none of the Fe6–Fe7 pairs at 2.88 Å, none of the Fe10–Fe9 pairs at 3.04 Å, none of the Fe2–Fe8 pairs at 3.07 Å, none of the Fe1–Fe2 pairs at 3.08 Å, all of the Fe2–Fe3 pairs at 3.36 Å, all of the Fe10–Fe6 pairs at 3.56 Å, all at 3.58 Å and all of the Fe4–Fe8 pairs at 3.77 Å", "energy_meV_per_magnetic_atom": -168}, {"order": "spins opposed in all of the Fe6–Fe7 pairs at 2.88 Å, all of the Fe10–Fe9 pairs at 3.04 Å, none of the Fe2–Fe8 pairs at 3.07 Å, all of the Fe1–Fe2 pairs at 3.08 Å, none of the Fe2–Fe3 pairs at 3.36 Å, none of the Fe10–Fe6 pairs at 3.56 Å, none at 3.58 Å and all of the Fe4–Fe8 pairs at 3.77 Å", "energy_meV_per_magnetic_atom": -166}, {"order": "parallel spins", "energy_meV_per_magnetic_atom": 0}]}, "structure": {"cell": {"a": 4.642, "b": 4.653, "c": 15.126, "alpha": 89.63, "beta": 89.67, "gamma": 88.81}, "sites": [["Fe", "1a", 0, 0, 0], ["Fe", "1a", 0.0057, 0.0061, 0.7986], ["Fe", "1a", 0.4124, 0.5063, 0.8994], ["Fe", "1a", 0.4261, 0.4872, 0.6971], ["Fe", "1a", 0.4251, 0.4839, 0.1018], ["Fe", "1a", 0.4402, 0.4703, 0.3063], ["Fe", "1a", 0.5075, 0.5393, 0.4942], ["Fe", "1a", 0.9292, 0.0511, 0.5988], ["Fe", "1a", 0.9351, 0.0553, 0.1999], ["Fe", "1a", 0.9696, 1.0057, 0.3991], ["O", "1a", 0.1379, 0.1902, 0.3032], ["O", "1a", 0.1431, 0.2011, 0.1006], ["O", "1a", 0.1479, 0.2051, 0.6968], ["O", "1a", 0.1555, 0.1983, 0.8994], ["O", "1a", 0.2672, 0.6971, 0.7968], ["O", "1a", 0.2653, 0.6948, 0.0018], ["O", "1a", 0.2636, 0.7201, 0.4017], ["O", "1a", 0.6308, 0.3211, 0.2014], ["O", "1a", 0.65, 0.344, 0.5978], ["O", "1a", 0.6721, 0.3098, 0.401], ["O", "1a", 0.7848, 0.8389, 0.4968], ["F", "1a", 0.1689, 0.2303, 0.5016], ["F", "1a", 0.2297, 0.7055, 0.2018], ["F", "1a", 0.257, 0.7299, 0.5975], ["F", "1a", 0.6576, 0.2987, 0.7994], ["F", "1a", 0.6551, 0.2956, 0.9991], ["F", "1a", 0.7448, 0.8081, 0.2976], ["F", "1a", 0.7477, 0.8091, 0.1006], ["F", "1a", 0.7526, 0.8174, 0.699], ["F", "1a", 0.7627, 0.7991, 0.8994]], "relaxed_in": "r²SCAN+U (U = 2.5 eV on Fe)", "starting_structure": "a calculated one from the Materials Project"}, "ground_state": {"method": "r²SCAN+U", "program": "dft", "energy_above_hull_meV_per_atom": 38}, "notes_on_the_results": {"notes": ["By their coarse meshes of k-points, the list's energies can be several meV off.", "Spins are opposed in all of the Fe6–Fe7 pairs at 2.88 Å and in none of the Fe10–Fe9 pairs at 3.03 Å.", "This is the lowest state found from 58 collinear starts. The list's distances and energies, per Fe, are from rougher runs with fewer k-points, on the structure relaxed from parallel spins. With the two compared states relaxed and with the full k-points, this state lies 185 meV per Fe below parallel spins. The list leaves out further states, from −163 up.", "The electrons with a U may settle in several states, and this is the lowest that a search found in this cell."]}}